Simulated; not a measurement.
{"formula": "LiCa7Ge3H3", "space_group": "Pnma", "property": "point defect", "of": {"defect": "H vacancy", "site": ["H", "4c", 0.2479, 0.25, 0.0408]}, "method": {"name": "r²SCAN supercell at one k-point, searched from several starting structures in PBEsol, corrected for its size, and set against HSE06's band edges", "program": "VASP 6.6.1, with our DFT code for the band edges and the permittivity, and pydefect 0.10.1 for the correction", "known_error": "Seven anion vacancies' levels were 0.6 eV from measured ones on average; formation energies were 0.5 eV off for Schottky and Frenkel pairs, nearly all in halides, and a like calculation of neutral oxygen vacancies was 0.8 eV off."}, "notes": ["Charges from +1 to −1 were calculated, in a supercell of 112 atoms whose images lie 13.1 Å apart. There, at one mean-value k-point, away from Γ, VASP relaxed nine defect structures with PBEsol, and then, with r²SCAN, the best at each charge that the defect held. A relaxation stops, often at its first step in the second functional, once it is predicted to gain under 4 meV more in the first or 8 meV in the second, and that gain is counted. One that runs out of steps may have up to 50 meV left. The size correction (after Kumagai and Oba) uses a static permittivity of 21 to 31 by axis. Of three sites it is on the one that is lowest at a charge of +1, by 0.17 and 0.36 eV in PBEsol. Its other charges were started only there, and on another site its levels may differ."], "caution": "Some of these results are doubtful; see the notes after them.", "structure": {"cell": {"a": 9.822, "b": 13.714, "c": 8.727}, "sites": [["Li", "4c", 0.135, 0.25, 0.2443], ["Ca", "4c", 0.3838, 0.25, 0.8047], ["Ca", "8d", 0.0892, 0.1101, 0.945], ["Ca", "8d", 0.1135, 0.6105, 0.6698], ["Ca", "8d", 0.1847, 0.119, 0.5457], ["Ge", "4c", 0.3929, 0.25, 0.4235], ["Ge", "8d", 0.1317, 0.5251, 0.2875], ["H", "4c", 0.0234, 0.25, 0.4597], ["H", "4c", 0.1334, 0.25, 0.748], ["H", "4c", 0.2479, 0.25, 0.0408]], "relaxed_in": "r²SCAN", "starting_structure": "a calculated one from the Materials Project"}, "values": {"host_band_gap_eV": 1.24, "stable_charges": [1, 0, -1], "transition_levels": [{"charges": "+1/0", "above_valence_band_eV": 0.46, "below_conduction_band_eV": 0.78}, {"charges": "0/-1", "above_valence_band_eV": 1.19, "below_conduction_band_eV": 0.05}], "formation_energy_with_fermi_level_at_valence_band_top_eV": {"+1": -0.23, "0": 0.23, "-1": 1.41}, "formation_energy_with_fermi_level_in_mid_gap_eV": 0.23, "growth_for_these_energies": {"favours_the_defect": "most", "chemical_potentials_from_elements_at_0_K_eV": {"H": -0.99}, "in_equilibrium_with": ["solid Ca₂Ge from the Materials Project", "solid CaH₂ from the Materials Project", "solid Li₂Ca from the Materials Project"]}, "opposite_growth": {"chemical_potentials_from_elements_at_0_K_eV": {"H": -0.71}, "in_equilibrium_with": ["H₂ gas at 1000 K and 1 bar"], "adds_to_formation_energy_eV": 0.29}, "unpaired_electrons": {"+1": 0, "0": 1, "-1": 0}, "capture_of_a_carrier": {"charge_before": 1, "captures": "electron", "zero_phonon_line_eV": 0.78, "relaxation_energy_eV": 0.26, "mean_phonon_energy_meV": 36, "huang_rhys_factor": 7.3, "classical_barrier_to_nonradiative_capture_eV": 0.26, "emission_peak_if_radiative_eV": 0.52, "emission_width_at_300_K_eV": 0.3}}, "ground_state": {"method": "r²SCAN", "program": "our DFT code", "energy_above_hull_meV_per_atom": 0, "magnetic_order": "none"}, "notes_on_the_results": {"notes": ["Aligned by the mean electrostatic potential, HSE06's valence-band top lies 0.16 eV below r²SCAN's, and its conduction-band bottom 0.10 eV above r²SCAN's, whose gap is 0.99 eV with the supercell's settings. Unless it is said below, a deep level stays put while those edges move, so its depth changes by that edge's shift.", "At a charge of +1, its nearest Li (at first 2.09 Å away) moves about 0.15 Å outwards, and its nearest Ca (at first 2.46 Å away) moves about 0.1 Å outwards. At a charge of 0, with one unpaired electron and 64% of the atoms' spin on five Ca and one Ge, its nearest Li (at first 2.09 Å away) moves about 0.05 Å outwards, and its nearest Ca (at first 2.46 Å away) moves about 0.05 Å outwards. At a charge of −1, its nearest Li (at first 2.09 Å away) moves about 0.05 Å inwards, and its nearest Ca (at first 2.46 Å away) moves about 0.05 Å inwards.", "At a charge of +1 the defect can capture an electron from the conduction-band bottom, which frees 0.78 eV. The atoms then move, by 2.0 amu^½ Å in mass-weighted distance, and give 0.26 eV to phonons, so the emission peaks at 0.52 eV. Of that relaxation, 0.08 eV is the correction for the cell's size, mostly for the ions' polarisation beyond it. The motion and its forces are only those within the cell. By the forces that set off that motion, the phonons' mean energy is 36 meV, and so the Huang–Rhys factor is 7.3. That makes the band 0.23 eV wide at half its height in the cold, and 0.30 eV at 300 K. The two states' parabolas cross 0.26 eV up, which is the classical barrier to capture without light. Any error in HSE06's gap passes into these energies. Stiff modes rule the phonons' mean energy, so the Huang–Rhys factor is a lower bound. In our tests in GaN, this method's emission peaks were 0.15 to 0.9 eV too low.", "Not every starting structure settled in the search for a distortion that traps an electron at a charge of +1, so a lower state at a charge of 0 may have been missed.", "H₂ is taken as no richer than at 1000 K and 1 bar, and all else is at 0 K. With the Fermi level less than 0.23 eV above the valence-band top its energy is below zero, so it would form until it had pushed the Fermi level back.", "The level (0/−1) lies inside r²SCAN's own conduction band, and would leave the gap if it moved with that edge to HSE06's. The level (0/−1) lies so near the conduction-band bottom that the charge −1 may not be stable.", "The remaining notes are on the crystal's structure and ground state.", "At its size, the gap in r²SCAN is typically 20 to 40% too narrow, by our tests, and can be under half the real one."]}, "run_times": {"this_property": ["Our DFT code, r²SCAN single point (56 atoms, 8 k-points): 48 s on 4 vCPUs (Intel Xeon).", "Our DFT code, HSE06 single point with band energies (56 atoms, 4 k-points, bands at 1 k-point): 3.8 min on 32 vCPUs (Intel Xeon).", "Our DFT code, r²SCAN single point with band energies (56 atoms, 24 k-points, bands at 4 k-points): 18 s on 16 vCPUs (AMD EPYC).", "Our DFT code, r²SCAN DFPT Γ-point phonons, permittivity and Born charges with their ground state (56 atoms, 24 k-points, further k-points of its own for the field's response): 9.5 min on 16 vCPUs (AMD EPYC).", "pydefect, finite-size charge corrections, 9 runs: 2 to 3 s each on 4 vCPUs (AMD EPYC), summing to 22 s.", "Its runs, timed or not, include those on the perfect crystal, and any on an element, but not those behind its hull of competing phases."]}}